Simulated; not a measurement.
{"formula": "LaBO3", "space_group": "P2_1/m", "property": "point defect", "of": {"defect": "Mg on La's site"}, "method": {"name": "DD-RSH-CAM supercell at one k-point, with the atoms held where r²SCAN left them after a search in PBEsol, and corrected for its size", "program": "VASP 6.6.1, with our DFT code for the band gap and the permittivities, and pydefect 0.10.1 for the correction", "known_error": "Four deep acceptors' levels were 0.4 to 1.2 eV deeper than measured."}, "notes": ["Charges from +3 to −1 were calculated, in a supercell of 60 atoms whose images lie 10.0 Å apart. There, at one mean-value k-point, away from Γ, VASP relaxed 18 defect structures with PBEsol, and then, with r²SCAN, the best at each charge that the defect held. A relaxation stops, often at its first step in the second functional, once it is predicted to gain under 4 meV more in the first or 8 meV in the second, and that gain is counted. One that runs out of steps may have up to 50 meV left. The size correction (after Kumagai and Oba) uses a static permittivity of 11.9 to 17.5 by axis.", "Only the nearest neighbours are listed, so longer bonds may be left out.", "In our tests on nine oxides of Zn, Cd or main-group metals, DD-RSH-CAM's gap was always wider than the measured one, by 0.7 eV on average. So this gap may be too wide, and levels may lie nearer one edge or both than is given.", "The remaining notes are on the crystal's structure and ground state.", "A real form can lie above another if it is made at high pressure or temperature. DFT can also misrank two forms, as r²SCAN puts rutile above anatase, and hcp Co above bcc.", "The gap in r²SCAN is typically 20 to 30% too narrow, by our tests."], "caution": "Some of these results are doubtful; see the notes after them.", "structure": {"cell": {"a": 4.188, "b": 5.09, "c": 6.339, "beta": 107.87}, "sites": [["La", "2e", 0.12, 0.25, 0.2756], ["B", "2e", 0.4974, 0.25, 0.753], ["O", "2e", 0.8264, 0.25, 0.8836], ["O", "4f", 0.3421, 0.0173, 0.6721]], "relaxed_in": "r²SCAN", "starting_structure": "a measured one from the Crystallography Open Database"}, "values": {"host_band_gap_eV": 8.12, "stable_charges": [0, -1], "further_charges_may_be_stable": true, "transition_levels": [{"charges": "0/-1", "above_valence_band_eV": 1.9, "below_conduction_band_eV": 6.22}]}, "ground_state": {"method": "r²SCAN", "program": "our DFT code", "energy_above_hull_meV_per_atom": 16, "magnetic_order": "none"}, "notes_on_the_results": {"notes": ["VASP then ran DD-RSH-CAM on three of the defect's structures and on the perfect cell, with the atoms held. Those are the states that were stable in r²SCAN or might become so, and the hybrid hasn't tested any other charge. The valence-band top is the perfect cell's highest level, moved by r²SCAN's step from its k-point to the true top, and the gap of 8.1 eV is DD-RSH-CAM's by our DFT code. DD-RSH-CAM's share of exact exchange falls from 100% at short range to 29% at long range, which is the inverse of the crystal's electronic permittivity, and is half way between at 0.3 Å.", "As the Fermi level rises through the gap, the defect's charge goes from 0 to −1. (0/−1) lies 1.90 eV above the valence-band top and 6.22 eV below the conduction-band bottom. No positive state was found to be stable in the gap (but no starting structure put a second hole into the first one's distortion).", "Counting from the valence-band top, the study from r²SCAN's energies, in HSE06's gap of 6.3 eV, has (0/−1) at 1.27 eV. That puts (0/−1) 4.99 eV below HSE06's conduction-band bottom. That study's energy at a charge of 0 isn't plain r²SCAN's, whose self-interaction tends to spread a carrier. The trapped hole's energy is taken from its orbital, as calculated in the same structure without that carrier.", "At a charge of −1, it has 5 O at 2.00 to 2.83 Å, where La had 9 O at 2.41 to 2.77 Å (of which 4 O are now 3.06 to 3.52 Å away), and lies 0.7 Å off the site. At a charge of 0, with one unpaired electron and 75% of the atoms' spin on one O, it has 5 O at 1.99 to 2.93 Å, where La had 9 O at 2.41 to 2.77 Å (of which 4 O are now 3.04 to 3.46 Å away), and lies 0.5 Å off the site, and one O atom has moved 1.1 Å towards the defect's site.", "At a charge of 0, DD-RSH-CAM leaves a force of 1.5 eV/Å, net of any in the perfect cell, on an atom, so that state might gain up to some tenths of an eV by relaxing. With self-interaction taken out, the study in r²SCAN traps a hole 1.27 eV from the valence-band top, at a charge of 0. Methods can differ by half an eV or more on such a carrier, even on one structure.", "Much of the conduction-band bottom lies on La, whose 4f levels r²SCAN misplaces, so the defect's levels are less sure than usual.", "The remaining notes are on the crystal's structure and ground state.", "The crystal lies 16 meV per atom above another structure of this formula, a measured one (COD 2208746) in space group Pnma."]}, "run_times": {"this_property": ["Our DFT code, r²SCAN DFPT permittivity and Born charges with their ground state (10 atoms, 72 k-points, further k-points of its own for the field's response): 8 s on 16 vCPUs (AMD EPYC).", "Our DFT code, RPA@r²SCAN dielectric matrix at one q-point with its ground state (10 atoms, 4 k-points, 1,154 empty bands, 150 eV screening cutoff): 13 s on 16 vCPUs (AMD EPYC).", "Our DFT code, DD-RSH-CAM single point (10 atoms, 40 k-points): 24 s on 16 vCPUs (Intel Xeon Platinum 8488C).", "Our DFT code, DD-RSH-CAM's screened stand-in single point with band energies (10 atoms, 40 k-points, bands at 3 k-points): 37 s on 16 vCPUs (AMD EPYC).", "Our DFT code, r²SCAN single point (10 atoms, 72 k-points): 7 s on 4 vCPUs (AMD EPYC).", "Our DFT code, HSE06 single point with band energies (10 atoms, 40 k-points, bands at 3 k-points): 35 s on 16 vCPUs (AMD EPYC).", "Our DFT code, r²SCAN single point with band energies (10 atoms, 144 k-points, bands at 4 k-points): 9 s on 4 vCPUs (AMD EPYC).", "Our DFT code, r²SCAN DFPT Γ-point phonons, permittivity and Born charges with their ground state (10 atoms, 72 k-points, further k-points of its own for the field's response): 13 s on 16 vCPUs (AMD EPYC).", "pydefect, finite-size charge corrections, 36 runs: 2 to 4 s each on 4 vCPUs, summing to 85 s.", "Its runs, timed or not, include those on the perfect crystal, and the semilocal search for the defect's structures."]}}